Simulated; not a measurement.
{"formula": "SrRuO3", "space_group": "R-3c", "property": "magnetocrystalline anisotropy and orbital moments", "method": {"name": "r²SCAN with spin–orbit coupling, by second variation with a local stand-in for r²SCAN's exchange–correlation kernel in the spins' response", "program": "dft", "known_error": "On 20 ferromagnetic metals in our tests, given their measured structures and orders, it had the measured easy direction for 15 and the anisotropy constant within a factor of two for 10, but another order can reverse its sign."}, "notes": ["These values belong to the calculated collinear order, which may well not be the real one, and another order would have others.", "The finest k-mesh has 2,744 points, with 77 empty bands and a smearing of 0.1 eV.", "The remaining notes are on the crystal's structure and ground state.", "Without a U, r²SCAN can turn an insulating oxide or halide with moments into a metal.", "r²SCAN can give a metal moments that are too large, or that the real one lacks, and can choose the wrong order."], "caution": "The crystal's structure or ground state is in some doubt; see the notes after the results.", "values": {"anisotropy_constant_MJ_per_m3": null}, "structure": {"cell": {"a": 5.598, "c": 13.414}, "sites": [["Sr", "6a", 0, 0, 0.25], ["Ru", "6b", 0, 0, 0], ["O", "18e", 0.447, 0, 0.25]], "relaxed_in": "r²SCAN", "starting_structure": "a calculated one from the Open Quantum Materials Database"}, "ground_state": {"method": "r²SCAN", "program": "dft", "energy_above_hull_meV_per_atom": 0, "magnetic_order": "ferromagnetic"}, "notes_on_the_results": {"notes": ["None of the figures below is given as a value, since it is an oxide or a halide that comes out as a metal, which is often false and then spoils the anisotropy.", "Spin–orbit coupling is added to the collinear state by second variation. In r²SCAN the spin moments within atomic spheres are Ru 1.13, O 0.17 μB. The net spin moment gives μ₀M = 0.38 T.", "The easy axis comes out as c. Spins at right angles to it, along a, cost 0.0117 meV per magnetic atom more, so K = 0.0308 MJ/m³, to within about 0.0343 from the k-points and their smearing.", "Orbital moments within atomic spheres, in second variation, with the spins along c and then along a, and positive where parallel to the atom's spin: Ru 0.024 and 0.028; O 0.004 and 0.005 μB.", "The remaining notes are on the crystal's structure and ground state.", "The Ru ions lie on a symmetry axis and, by a rough count from the net moment, may have their d level partly filled, and no run started from a Jahn–Teller distortion that alternates from ion to ion. So r²SCAN could have missed a gap that needs such a distortion, or an order of the orbitals or charges.", "The ground state leaves out spin–orbit coupling, which is strong on Ru, and can change or remove the moments, and with them the order and any gap."]}, "run_times": {"this_property": ["r²SCAN single point with force-theorem magnetic anisotropy, 2 runs (10 atoms, 7×7×7 k-mesh, spin-polarised): 15 s and 38 s (14×14×14 k-mesh for the non-self-consistent bands) on 16 vCPUs (AMD EPYC).", "pymatgen, Ewald sums of magnetic dipoles: 1 s on 4 vCPUs (Intel Xeon).", "Together these used 14 vCPU-minutes."]}}